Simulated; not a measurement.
{"material": "amorphous SiO₂/largely crystalline HfO₂ with an oxide layer of 75% Ga and 25% Ge", "family": "dipole layers between amorphous silica and largely crystalline hafnia", "design": {"dopant": "Ge", "codopant": "Ga", "share": 75}, "added_cations_1e14_per_cm2": {"Ga": 5.44, "Ge": 1.81}, "method": "Learned potentials made this structure. NEP89 quenched the two films, and PET-MAD relaxed them, and then, with every mass set to 25 u, melted the middle of the stack at 5000 K, held it at 3200 K for 4.5 ps, cooled it to 1400 K in 9 ps and then to 100 K, and relaxed it. r²SCAN at 500 eV (PAW, Γ point, dipole correction) then relaxed it for up to 12 steps, towards 0.12 eV/Å. Atoms tagged 0 stayed where the potentials put them, and those tagged 2 moved as one body. The undoped stacks' and crystalline oxides' values were calculated beforehand in the DFT code, with the same PAW files. A threshold shift is the vacuum step of a blank, which is the same stack with a layer of HfO₂, less this stack's.", "check_against_measurements": "This method missed its check: for six elements, differences between mean shifts were 0.32 V off, where 0.25 was allowed and predicting no change gives 0.44. That supports a large change's direction, and not its size. The other quantities are unchecked. No measured shift was compared for Ga. No measured shift was compared for Ge.", "limits": "There is no silicon channel, gate metal or fixed charge, and the layer was put at the interface by hand. The potentials have no explicit long-range electrostatics. PET-MAD's energies favour large dipoles more than r²SCAN's do, so it probably exaggerates differences between layers. The slab's free faces can set its gap. The melt's height is fixed by an assumed volume for each oxide, which the added thickness mostly repeats.", "note": "This is one small glass. Its step scatters from glass to glass by 0.6 to 1.2 V, depending on the layer, so only the mean of many is a prediction. A state's shares are as the DFT code divides it among the atoms, and another division would give other shares.", "zero_of_the_shifts": "The blank only adds HfO₂ to HfO₂, which should shift nothing, yet its vacuum step lies 0.26 ± 0.05 V from that of the stack with no layer, for an unknown cause. So the zero of these shifts is unsure by about that much, and those from the blank were mostly more negative than the measured ones.", "threshold_shift_of_all_cells_V": {"mean": 0.175, "standard_error": 0.072, "cells": 128, "mean_from_the_stack_with_no_layer": 0.44}, "r2SCAN": {"vacuum_step_hafnia_less_silica_eV": -0.764, "slab_gap_eV": 3.846, "highest_filled_state_shares": {"Si": 0.0, "O": 0.95, "Hf": 0.04, "Ge": 0.01, "Ga": 0.0}, "lowest_empty_state_shares": {"Si": 0.04, "O": 0.55, "Hf": 0.08, "Ge": 0.02, "Ga": 0.3}, "threshold_shift_V": -0.654, "largest_force_left_eV_per_angstrom": 0.338, "dopants": {"Ga": {"effective_coordination_number": 4.09, "oxygen_bond_angstrom": 1.878, "share_of_its_oxygens_on_Si": 0.29, "share_of_its_oxygens_on_Hf": 0.67}, "Ge": {"effective_coordination_number": 3.95, "oxygen_bond_angstrom": 1.745, "share_of_its_oxygens_on_Si": 0.5, "share_of_its_oxygens_on_Hf": 0.38}}, "Si_O_Si_bridges": 40, "oxygens_on_one_Si": 16, "O_O_bonds": 0}, "structure_from_the_learned_potentials": {"cell_angstrom": [10.5, 10.5, 29.0], "elements": "Si O O Si Si Si Si O O Si Si O Si O O O O O O Si O O Si O O O O Si O Si O Si O O O O O O Si O O O Si O Si O Si Si O Si O Si Si O O Si O O O O O O O Si O Si O O O O O O O O O Hf Hf Hf O O O Hf O Hf O Hf O Hf Hf Hf O O O Hf O O Hf Hf O O Hf Hf O O O Hf O O Hf O O Hf O O O O O Hf Hf O O Hf O O Hf O O Hf Hf O O O O O O O O O O O Hf O O O Ge O Ga O Ga Ga O O O Ga O O O O O O Ga O Ga Ge O", "tags": "000110000011010101110110011001011111011101001111100011011110010010101010121212222212222122112112112121211122111211212122112212222111211211211122111111111111111111111", "positions_angstrom": [[0.76, 0.581, 6.027], [4.452, 4.374, 8.193], [8.65, 3.185, 6.916], [1.458, 4.702, 15.107], [9.996, 5.085, 10.477], [4.683, 7.5, 6.726], [5.706, 1.906, 6.119], [0.191, 9.733, 6.734], [2.17, 0.05, 5.374], [8.631, 1.666, 6.327], [6.441, 7.766, 10.802], [4.842, 7.543, 10.565], [9.533, 9.768, 7.876], [8.638, 0.063, 14.845], [4.379, 6.017, 6.113], [0.61, 4.177, 11.221], [1.183, 1.844, 6.952], [2.126, 0.25, 10.447], [8.675, 5.116, 11.367], [4.812, 8.031, 14.66], [5.341, 3.475, 5.855], [4.981, 9.75, 9.454], [7.427, 1.101, 14.684], [3.704, 10.429, 7.629], [3.813, 7.754, 8.082], [4.415, 0.173, 12.027], [0.125, 6.576, 10.179], [9.352, 4.511, 7.52], [2.787, 3.875, 6.216], [2.832, 5.115, 12.267], [4.206, 8.718, 5.736], [7.804, 5.679, 12.58], [10.293, 9.828, 9.332], [6.852, 6.847, 12.031], [0.512, 0.99, 16.315], [6.676, 0.853, 13.245], [7.197, 1.58, 5.576], [6.688, 9.306, 11.367], [3.163, 4.461, 9.278], [1.843, 4.633, 13.518], [8.646, 0.603, 7.569], [3.347, 4.321, 10.889], [1.56, 3.396, 7.163], [2.054, 3.38, 8.709], [3.984, 8.428, 9.514], [2.038, 6.021, 15.864], [1.726, 6.884, 10.266], [3.358, 1.051, 11.157], [2.416, 8.328, 9.99], [7.62, 7.162, 7.875], [9.89, 1.242, 5.334], [4.726, 0.668, 8.659], [5.873, 10.125, 12.529], [2.605, 2.143, 12.092], [8.622, 8.436, 7.872], [0.572, 10.228, 10.714], [7.177, 7.174, 9.461], [4.188, 1.636, 9.858], [4.217, 5.425, 12.963], [9.582, 4.357, 9.116], [0.354, 4.46, 6.884], [0.636, 9.05, 11.834], [4.675, 0.869, 5.4], [4.265, 4.461, 6.568], [10.332, 1.1, 11.249], [3.661, 10.243, 6.004], [2.406, 5.891, 9.171], [8.454, 5.859, 7.291], [2.146, 6.522, 11.805], [5.608, 1.663, 7.736], [6.367, 0.994, 15.977], [6.298, 7.531, 6.988], [5.189, 3.898, 15.272], [6.599, 1.512, 23.664], [3.274, 8.076, 14.174], [5.161, 1.511, 22.138], [8.489, 9.893, 19.576], [10.416, 5.006, 22.134], [6.273, 10.26, 21.851], [9.044, 5.005, 23.602], [3.747, 6.766, 21.659], [10.411, 1.51, 22.135], [7.913, 5.365, 16.548], [5.158, 8.512, 22.144], [3.745, 10.264, 21.656], [7.746, 10.259, 23.236], [9.005, 3.251, 21.651], [4.044, 6.658, 19.411], [7.749, 6.759, 23.236], [7.749, 3.256, 23.234], [7.83, 7.953, 19.129], [5.63, 6.648, 17.976], [3.788, 8.516, 23.616], [9.119, 6.671, 15.594], [4.708, 3.176, 17.829], [8.999, 6.761, 21.652], [3.569, 3.473, 19.544], [9.873, 9.688, 16.057], [1.347, 8.511, 23.663], [10.261, 4.909, 20.058], [2.496, 6.761, 23.241], [8.869, 3.272, 19.565], [6.282, 3.259, 21.843], [10.266, 8.127, 14.647], [7.692, 1.458, 19.663], [6.172, 1.485, 18.336], [1.032, 3.258, 21.843], [6.604, 5.007, 23.664], [1.423, 8.735, 13.668], [4.866, 1.512, 19.994], [10.083, 8.52, 20.078], [2.498, 3.259, 23.237], [7.29, 3.244, 17.87], [4.422, 0.376, 17.808], [1.025, 6.761, 21.85], [2.291, 2.271, 18.728], [1.023, 10.262, 21.85], [9.417, 6.689, 19.481], [2.494, 10.262, 23.24], [9.04, 8.511, 23.607], [5.632, 6.652, 14.817], [3.648, 10.248, 19.524], [3.789, 1.511, 23.612], [3.754, 3.257, 21.655], [8.788, 3.596, 16.334], [6.274, 6.762, 21.853], [1.352, 5.008, 23.663], [10.41, 8.512, 22.136], [5.165, 5.008, 22.139], [9.91, 2.946, 17.849], [1.435, 0.133, 13.896], [10.404, 6.902, 17.494], [8.995, 10.262, 21.649], [5.201, 4.908, 19.904], [1.426, 8.93, 16.206], [6.6, 8.51, 23.666], [10.213, 1.605, 20.062], [6.784, 10.009, 18.308], [1.347, 1.514, 23.665], [7.963, 5.175, 19.365], [0.711, 1.178, 18.398], [2.695, 5.174, 19.332], [3.793, 5.01, 23.608], [9.039, 1.506, 23.609], [1.582, 7.371, 16.997], [5.049, 8.706, 16.167], [6.498, 5.02, 18.294], [9.579, 10.251, 17.974], [4.796, 10.5, 16.076], [1.854, 1.326, 15.162], [8.694, 6.23, 13.766], [1.801, 10.152, 19.064], [2.132, 3.286, 15.673], [3.956, 2.999, 16.172], [2.803, 7.593, 18.175], [8.155, 8.252, 16.363], [10.343, 4.694, 15.418], [5.609, 9.1, 13.743], [3.674, 1.289, 15.388], [6.833, 4.53, 13.176], [0.935, 2.458, 11.456], [8.088, 2.562, 14.857], [6.684, 8.229, 17.599], [5.459, 5.073, 14.082], [4.663, 8.561, 19.987]]}, "structure_after_r2SCAN": {"cell_angstrom": [10.5, 10.5, 29.0], "elements": "Si O O Si Si Si Si O O Si Si O Si O O O O O O Si O O Si O O O O Si O Si O Si O O O O O O Si O O O Si O Si O Si Si O Si O Si Si O O Si O O O O O O O Si O Si O O O O O O O O O Hf Hf Hf O O O Hf O Hf O Hf O Hf Hf Hf O O O Hf O O Hf Hf O O Hf Hf O O O Hf O O Hf O O Hf O O O O O Hf Hf O O Hf O O Hf O O Hf Hf O O O O O O O O O O O Hf O O O Ge O Ga O Ga Ga O O O Ga O O O O O O Ga O Ga Ge O", "tags": "000110000011010101110110011001011111011101001111100011011110010010101010121212222212222122112112112121211122111211212122112212222111211211211122111111111111111111111", "positions_angstrom": [[0.76, 0.581, 6.027], [4.452, 4.374, 8.193], [8.65, 3.185, 6.916], [1.809, 4.361, 15.056], [10.063, 4.962, 10.512], [4.683, 7.5, 6.726], [5.706, 1.906, 6.119], [0.191, 9.733, 6.734], [2.17, 0.05, 5.374], [8.631, 1.666, 6.327], [6.514, 7.586, 10.809], [4.91, 7.456, 10.538], [9.533, 9.768, 7.876], [9.057, -0.393, 14.776], [4.379, 6.017, 6.113], [0.694, 4.022, 11.176], [1.183, 1.844, 6.952], [2.206, 0.161, 10.528], [8.777, 4.934, 11.44], [4.996, 7.718, 14.607], [5.341, 3.475, 5.855], [5.013, 9.73, 9.436], [7.878, 0.684, 14.646], [3.704, 10.429, 7.629], [3.813, 7.754, 8.082], [4.624, 0.118, 12.036], [0.2, 6.464, 10.279], [9.352, 4.511, 7.52], [2.787, 3.875, 6.216], [3.016, 4.989, 12.258], [4.206, 8.718, 5.736], [7.855, 5.473, 12.628], [10.338, 9.855, 9.31], [6.884, 6.599, 11.998], [1.006, 0.614, 16.164], [7.004, 0.523, 13.261], [7.197, 1.58, 5.576], [6.808, 9.118, 11.324], [3.181, 4.426, 9.268], [2.003, 4.49, 13.444], [8.646, 0.603, 7.569], [3.408, 4.214, 10.852], [1.56, 3.396, 7.163], [2.054, 3.38, 8.709], [4.056, 8.384, 9.525], [2.485, 5.557, 15.924], [1.785, 6.826, 10.311], [3.47, 0.939, 11.221], [2.506, 8.258, 10.047], [7.62, 7.162, 7.875], [9.89, 1.242, 5.334], [4.726, 0.668, 8.659], [6.048, 9.934, 12.524], [2.711, 2.001, 12.204], [8.622, 8.436, 7.872], [0.627, 10.126, 10.729], [7.228, 7.049, 9.446], [4.205, 1.593, 9.891], [4.431, 5.156, 12.917], [9.582, 4.357, 9.116], [0.354, 4.46, 6.884], [0.663, 8.836, 11.704], [4.675, 0.869, 5.4], [4.265, 4.461, 6.568], [10.431, 0.968, 11.379], [3.661, 10.243, 6.004], [2.451, 5.863, 9.194], [8.454, 5.859, 7.291], [2.292, 6.435, 11.84], [5.608, 1.663, 7.736], [6.848, 0.572, 15.95], [6.298, 7.531, 6.988], [5.192, 3.645, 15.37], [7.245, 1.003, 23.609], [3.476, 7.634, 14.06], [5.807, 1.002, 22.083], [9.148, 9.435, 19.531], [11.062, 4.497, 22.079], [6.919, 9.751, 21.796], [9.69, 4.496, 23.547], [4.393, 6.257, 21.604], [11.057, 1.001, 22.08], [8.312, 4.894, 16.492], [5.804, 8.003, 22.089], [4.391, 9.755, 21.6], [8.392, 9.75, 23.181], [9.651, 2.742, 21.596], [4.602, 6.156, 19.386], [8.395, 6.249, 23.181], [8.396, 2.746, 23.179], [8.4, 7.502, 19.228], [6.189, 6.184, 17.962], [4.434, 8.007, 23.561], [9.483, 6.274, 15.558], [5.439, 2.84, 17.826], [9.645, 6.252, 21.596], [4.191, 2.97, 19.485], [10.412, 9.326, 16.013], [1.993, 8.002, 23.608], [10.841, 4.412, 20.014], [3.142, 6.252, 23.185], [9.483, 2.796, 19.507], [6.928, 2.75, 21.788], [10.763, 7.659, 14.618], [8.318, 0.97, 19.639], [6.796, 1.008, 18.273], [1.678, 2.749, 21.788], [7.251, 4.498, 23.609], [1.684, 8.253, 13.38], [5.448, 1.018, 19.945], [10.727, 8.027, 20.002], [3.144, 2.749, 23.182], [7.943, 2.704, 17.81], [5.012, 0.005, 17.777], [1.671, 6.251, 21.795], [2.972, 2.14, 18.02], [1.669, 9.752, 21.794], [9.968, 6.182, 19.459], [3.14, 9.753, 23.185], [9.686, 8.001, 23.551], [5.87, 6.369, 14.76], [4.345, 9.729, 19.473], [4.435, 1.002, 23.557], [4.4, 2.748, 21.6], [9.29, 3.161, 16.281], [6.92, 6.252, 21.797], [1.998, 4.499, 23.608], [11.056, 8.002, 22.081], [5.811, 4.499, 22.084], [10.52, 2.581, 17.752], [1.796, -0.398, 13.851], [10.859, 6.318, 17.516], [9.642, 9.752, 21.594], [5.763, 4.399, 19.872], [1.756, 8.473, 16.454], [7.246, 8.001, 23.611], [10.939, 1.236, 19.959], [7.37, 9.534, 18.306], [1.993, 1.005, 23.61], [8.509, 4.671, 19.257], [1.357, 0.896, 18.218], [3.276, 4.638, 19.361], [4.439, 4.5, 23.553], [9.685, 0.996, 23.554], [2.012, 6.886, 17.076], [5.197, 8.375, 16.087], [7.018, 4.474, 18.161], [10.189, 9.935, 17.933], [5.214, 10.164, 16.011], [2.285, 0.975, 14.91], [8.756, 6.094, 13.787], [2.514, 10.056, 19.1], [2.427, 2.884, 15.414], [4.136, 2.568, 16.414], [3.262, 7.099, 18.255], [8.679, 7.854, 16.45], [10.69, 4.397, 15.329], [5.699, 8.856, 13.66], [4.053, 0.936, 15.399], [6.967, 4.258, 13.238], [1.04, 2.332, 11.534], [8.584, 2.135, 14.796], [7.272, 7.736, 17.735], [5.571, 4.756, 14.16], [5.319, 8.021, 19.935]]}, "run_times": ["melt and quench of 2 cells with the learned potential PET-MAD, 64 runs (165 atoms): 2,608 to 5,691 s each on 4 vCPUs (AMD EPYC, Intel Xeon).", "r²SCAN relaxation, 128 runs (165 atoms): 103 to 816 s each on 16 vCPUs (AMD EPYC, Intel Xeon).", "HSE06 single point, 4 runs (165 atoms): 396 to 759 s each on 16 vCPUs (AMD EPYC)."]}